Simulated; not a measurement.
{"material": "amorphous Si₀.₇Nb₀.₃O₂.₁₅ on monolayer MoS₂", "family": "amorphous insulators on monolayer channels", "design": {"channel": "MoS2", "host": "Si", "guest": "Nb", "share": 0.3, "nitrogen": 0}, "what": "band alignment of amorphous Si₀.₇Nb₀.₃O₂.₁₅ and monolayer MoS₂, as the mean of 16 stacks", "method": "A stack is periodic, with one perfect trigonal prismatic sheet of 12 formula units between the two faces of a film of the insulator. The film was melted and quenched alone by the learned potential PET-MAD, with every mass set to 25 u, and four hydrogens on each face, which extra anions balance (two H₂O in an oxide). Restraints kept it within 21 Å, the anions apart, and each hydrogen on an anion near its face. That potential, with D3's dispersion, laid the sheet on the film and set the stack's height. Then r²SCAN+rVV10 relaxed its atoms for up to about eight steps at Γ, and r²SCAN at one other k-point lined up the sheet and the film's middle by the potentials at their atoms. The insulator's edges are medians over 6 cells of the glass alone, which PET-MAD quenched and r²SCAN relaxed. They are from PBE0 with 1/ε∞ of exact exchange, in one snapshot of PET-MAD's zero-point and 300 K vibrations. The sheet is cut from the 2H crystal, as r²SCAN+rVV10 relaxes that. Its edges are the free sheet's in HSE06, each moved as spin–orbit coupling moves r²SCAN's. The code is our DFT code, but for the crystal, the spin–orbit shifts and the glass's ε∞, which are VASP's. The optical permittivity is from r²SCAN in VASP.", "check_against_measurements": {"summary": "This method failed its check, against 20 barriers for holes by photoemission on MoS₂ and WS₂ of one or more layers. A change of insulator was 1.31 eV off (root mean square), where 0.5 was allowed and predicting no change gives 1.28. The values were 1.0 eV off, and the worst, one each of TiO₂ and ZnO, 2.5 eV. Three changes of channel on silica were 0.95 eV off, against 0.57. Six conduction edges by internal photoemission were from 0.4 eV too low to 1.4 eV too high. These figures are from before hydrogen was tethered to the anions in the melt. The channel's gap, which the barrier for electrons subtracts, is unchecked, as are the density, the permittivity and the bonds.", "properties": {}}, "caveats": ["The barriers rest on the dipoles of the film's faces, which the potential and the assumed amount of hydrogen set, and the standard errors leave that out. The potential feels no long-range field, and nothing keeps a film unpolarised. So a stack's barriers are for the film's middle, between faces whose own can differ by 2 eV. An insulator that is grown on a sheet may meet it quite differently, and its screening of the sheet's gap isn't included.", "A stack has a gap if r²SCAN gives it over 0.3 eV at its one k-point. The others are averaged in, and the mean is unsound if they are the majority.", "By our own rule, a cell is partly crystallised if its cations' strongest Bragg peak is over half a perfect crystal's. Glassy ones have 0.15 to 0.4 of it, and some lie between.", "The hybrid's gaps of these glasses can miss those of real films by about 2 eV either way. Silica's is 9.9 eV against a measured 8.9 (Afanas'ev and Stesmans, 2000).", "The quick quench leaves defects in some films, such as molecules of water, or silicon with under four anions."], "against_photoemission": "This very pair wasn't compared. In the check's SiO₂ on monolayer MoS₂, the insulator's conduction edge over the channel's valence edge is 1.41 eV above one group's measured value. In the check's SiO₂ on multilayer MoS₂, the insulator's conduction edge over the channel's valence edge is 0.97 eV above one group's measured value. This design may miss by another amount.", "percent_of_stacks_with_a_gap": 87.5, "channel_gap_ev": 2.088, "values": {"electron_barrier_ev": 1.332, "hole_barrier_ev": 4.138, "insulator_gap_ev": 7.557, "density_g_cm3": 2.49, "optical_permittivity": 2.463}, "standard_errors_of_sampling": {"electron_barrier_ev": 0.227, "hole_barrier_ev": 0.204, "insulator_gap_ev": 0.177, "density_g_cm3": 0.055, "optical_permittivity": 0.041}, "standard_deviation_between_stacks_ev": 0.741, "with_the_glass_edges_from": {"r2scan": {"electron_barrier_ev": 0.067, "hole_barrier_ev": 2.161}, "hse06": {"electron_barrier_ev": 0.409, "hole_barrier_ev": 2.96}, "dielectric_dependent_pbe0_at_rest": {"electron_barrier_ev": 1.299, "hole_barrier_ev": 4.357}}, "partly_crystallised_but_counted_with_the_rest": {"stacks": "0 of 16", "cells_of_the_glass": "0 of 6"}, "estimate_for_four_sheets": {"how": "No such stack was calculated. Four free sheets' edges are placed by the potentials at their outermost sheet's atoms, in the monolayer's line-up. They are from a 6×6 k-mesh, which can widen the gap by about 0.1 eV.", "electron_barrier_ev": 1.34, "hole_barrier_ev": 4.678, "channel_gap_ev": 1.541}, "definitions": "The barrier for holes is the channel's valence edge less the insulator's, and that for electrons is the insulator's conduction edge less the channel's. By our own rule, the glass's valence edge passes over one filled level for every 20 anions, which in oxides usually puts it 0.2 to 0.7 eV under the highest, and with nitrogen can put it further. Its conduction edge passes over up to as many empty levels that are spread over fewer than ten atoms.", "run_times": ["r²SCAN and HSE06 on the channel in our DFT code, 2 runs (3 to 12 atoms): 8 to 30 s each on 16 vCPUs (AMD EPYC, Intel Xeon).", "melt, quench and vibrations of the glass with PET-MAD, 6 runs (107 atoms): 1,964 to 2,079 s each on 4 vCPUs (AMD EPYC).", "r²SCAN relaxation of the glass in our DFT code, 6 runs (107 atoms): 195 to 845 s each on 16 vCPUs (AMD EPYC).", "levels of the glass in our DFT code, once with HSE06 and twice with dielectric-dependent PBE0, 6 runs (107 atoms): 280 to 565 s each on 16 vCPUs (AMD EPYC, Intel Xeon).", "melt and quench of the film with PET-MAD, 16 runs (138 atoms): 1,981 to 4,602 s each on 4 vCPUs (AMD EPYC).", "relaxation of the sheet on the film with PET-MAD and D3, 16 runs (174 atoms): 492 to 724 s each on 4 vCPUs (AMD EPYC).", "r²SCAN+rVV10 relaxation of the stack in our DFT code, 16 runs (174 atoms): 58 to 160 s each on 16 vCPUs (AMD EPYC)."]}